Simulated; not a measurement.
{"formula": "Cu3Ag", "space_group": "R-3m", "property": "relaxed structure and formation energy", "method": {"name": "r²SCAN", "program": "dft", "known_error": "On alloys and other crystals with few anions or none in our tests, it missed measured formation enthalpies by 0.05 eV per atom and volumes by 1.5% on average. Its competing phases and elements may have used any of our builds. Put on one zero, their energies agreed within 0.13 meV per atom in nine of ten, but about one magnetic run in fifty ended in another state."}, "notes": ["A learned potential took the relaxation's first steps, and DFT finished it. No distortion of lower symmetry was looked for, except any that an order of spins or orbitals brings, so the crystal may be unstable against one.", "The hull is built from a list of measured and predicted phases of these elements, in the same method. Most of those were relaxed by a learned potential and then loosely by DFT, which in a few left the potential's cell as it was.", "In our tests the cohesive energies of 22 transition metals missed by 0.4 eV per atom on average, and a compound carries its elements' errors in proportion.", "The states at the Fermi level are averaged over about 0.1 eV.", "A label such as Cu1 counts that element's sites, in the structure's order.", "The formation energy is relative to fcc Cu and fcc Ag."], "values": {"formation_energy_eV_per_atom": 0.116, "energy_above_hull_meV_per_atom": 116, "cohesive_energy_eV_per_atom": 3.52, "band_gap_eV": 0.0, "states_at_fermi_level_per_eV_per_atom": 0.28, "unenhanced_sommerfeld_coefficient_mJ_per_K2_per_mol_of_atoms": 0.65, "density_g_per_cm3": 9.48, "volume_Å3_per_atom": 13.08, "magnetic_order": "none", "dimensions_of_bonding": 3, "is_polar": false, "nearest_neighbours_Å": {"Cu–Cu": 2.5, "Ag–Ag": 2.67}, "neighbours": {"Cu1": "6 Cu at 2.67 Å and 6 Ag at 2.73 Å [cuboctahedron]", "Cu2": "12 Cu (6 at 2.51 and 6 at 2.67 Å) [cuboctahedron]", "Cu3": "12 Cu (3 at 2.50, 3 at 2.51 and 6 at 2.67 Å) [cuboctahedron]", "Cu4": "9 Cu (3 at 2.50 and 6 at 2.67 Å) and 3 Ag at 2.74 Å [cuboctahedron]", "Ag": "6 Ag at 2.67 Å and 6 Cu (3 at 2.73 and 3 at 2.74 Å) [cuboctahedron]"}, "lowest_mixture_of_other_formulas": [{"formula": "Cu", "share_of_atoms": 0.75}, {"formula": "Ag", "share_of_atoms": 0.25}], "energy_above_that_mixture_meV_per_atom": 116}, "structure": {"cell": {"a": 2.669, "c": 50.88}, "sites": [["Cu", "3a", 0, 0, 0], ["Cu", "3b", 0, 0, 0.5], ["Cu", "6c", 0, 0, 0.1277], ["Cu", "6c", 0, 0, 0.2445], ["Ag", "6c", 0, 0, 0.3777]], "relaxed_in": "r²SCAN", "before_relaxation": {"source": "a calculated one from the Open Quantum Materials Database", "space_group": "R-3m", "cell": {"a": 2.69, "c": 51.707}, "sites": [["Cu", "3a", 0, 0, 0], ["Cu", "3b", 0, 0, 0.5], ["Cu", "6c", 0, 0, 0.1272], ["Cu", "6c", 0, 0, 0.2452], ["Ag", "6c", 0, 0, 0.3773]]}}, "notes_on_the_results": {"notes": ["Another structure of this formula, one from OQMD in space group P4/nmm, lies 58 meV per atom below the crystal. That structure has a formation energy of 0.058 eV per atom and 12.9 Å³ per atom, and is listed with 8 atoms in its primitive cell. On its own mesh of k-points, that structure's gap is zero in r²SCAN.", "No lower state came from starting with parallel spins."]}, "run_times": {"relaxation_and_ground_state": ["The learned potential PET-MAD, first guess at the structure, which DFT may not use (8 atoms): 9 s on 4 vCPUs (AMD EPYC).", "r²SCAN single point, 5 runs (8 atoms): from 7 s (338 k-points, light settings) to 15 s (961 k-points) on 4 vCPUs (Intel Xeon), summing to 57 s.", "r²SCAN relaxation (8 atoms, 392 k-points, 6 steps): 14 s on 4 vCPUs (Intel Xeon).", "r²SCAN relaxation (8 atoms, 961 k-points, 4 steps): 14 s on 16 vCPUs (Intel Xeon).", "r²SCAN single point with band energies (8 atoms, 512 k-points, bands at 266 k-points): 19 s on 16 vCPUs (Intel Xeon).", "Together these used 14 vCPU-minutes."]}}